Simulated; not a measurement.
{"formula": "K2PbNi(NO2)6", "space_group": "Fm-3", "property": "lattice thermal conductivity", "of": {"temperature_K": 600}, "method": {"name": "the phonons' Boltzmann equation with three-phonon, four-phonon and isotope scattering but none by spins, and wave-like tunnelling between branches, on forces from r²SCAN+U", "program": "The DFT code, phono3py 4.13 and FourPhonon 1.3, with our own scripts for the force constants", "known_error": "In our tests near 300 K, some in PBEsol, crystals that were too anharmonic for this method or had imaginary modes came out at 0.3 to 4 times the measured value."}, "notes": ["The forces are those of the ferromagnetic state that was calculated, at 0 K. Heat that the spins carry is left out, and so is their scattering of phonons. That scattering would lower the lattice's part, above all where the spins are disordered. In our test at 300 K, MnF₂, MnO and MnTe, and NiO and Fe₂O₃ with a U, came out at 0.7 to 1.4 times their measured conductivities, but Cr₂O₃ at 3.4 times.", "Wavevectors q are in the reciprocal axes of the conventional cell.", "The vibrations are calculated without spin–orbit coupling, which can shift them with such heavy atoms.", "The remaining notes are on the crystal's structure and ground state.", "In our tests on oxides of divalent Mn or Ni, the gap in r²SCAN with a U was mostly too narrow, by up to 1.8 eV.", "r²SCAN+U can choose the wrong magnetic order, or give one to a crystal that really has none."], "caution": "Some of these results are doubtful; see the notes after them.", "values": {"conductivity_W_per_m_K": null}, "structure": {"cell": {"a": 10.564}, "sites": [["K", "8c", 0.25, 0.25, 0.25], ["Pb", "4a", 0, 0, 0], ["Ni", "4b", 0.5, 0.5, 0.5], ["N", "24e", 0.303, 0, 0], ["O", "48h", 0, 0.1009, 0.2422]], "relaxed_in": "r²SCAN+U (U = 2.4 eV on Ni)", "starting_structure": "a measured one from the Crystallography Open Database"}, "ground_state": {"method": "r²SCAN+U", "program": "dft", "energy_above_hull_meV_per_atom": 112, "magnetic_order": "ferromagnetic", "kind_of_order_is_decided_in_this_method": false}, "notes_on_the_results": {"notes": ["The conductivity isn't settled, since at 600 K the calculated widths of its phonons are on average 63.6% of their frequencies, counting none as over 100%, and we trust this perturbation theory only up to 8%. Without four-phonon scattering, whose calculated rates are unsure once they are so high, the mean width would be 9.2%. The fitted force constants give no imaginary phonon.", "The solution itself came to 1.23 W/(m K), as a mean over directions. That and the figures below may be far off, and count as no values. In our tests, crystals that were too anharmonic mostly came out at 0.4 to 0.9 times their measured conductivities, but CuI at 4 times. The force constants were fitted to the forces in 48 randomly displaced supercells, with Born charges found by perturbation theory with PBEsol+U, on the crystal as relaxed in that, with a U of 6.2 eV on Ni.", "The heat capacity is 2.65 MJ/(m³ K). In displacements as large as classical thermal motion's, the cubic forces are 21% of the harmonic ones. The strongest bonds set that figure, which says little of a loosely held atom. Over all the modes, most of which carry little heat, the phonons' widths are on average 63.6% of their frequencies, and would be 9.2% without four-phonon scattering. Four-phonon collisions make 50% of the scattering of those that carry the heat.", "Half of the heat is carried by phonons below 37 cm⁻¹, and nine tenths below 211, in a spectrum that reaches 1391 and whose widest gap runs from 850 to 1340. Half is carried by free paths of over 2.0 nm, in modes that hold 0.40% of the heat capacity. Half is carried by phonons that are faster than 2.5 km/s, and half by those that live longer than 0.85 ps. These medians follow whichever modes still carry the heat, so more scattering can raise them.", "By frequency, in steps of 25 cm⁻¹ from zero, the shares of the heat are 24, 50, 7, 1, 0, 1, 1, 0 and 11%, with 5% above 225. By branch, counted from the lowest at each wavevector, the first 6 carry 22, 33, 25, 0, 0 and 0%, and the other 60 together 19%.", "These are the 8 modes with the largest shares of the heat on this mesh of 343 wavevectors, each with its number of equivalent wavevectors, its frequency, speed and lifetime, and their joint share: branch 2 at q = (1/7, 1/7, 1/7), ×8, 21 cm⁻¹, 2.6 km/s, 2.2 ps, 9.8%; branch 1 at q = (1/7, 1/7, 1/7), ×8, 21 cm⁻¹, 2.6 km/s, 2.2 ps, 9.8%; branch 3 at q = (1/7, 1/7, 1/7), ×8, 29 cm⁻¹, 3.6 km/s, 1.1 ps, 9.3%; branch 2 at q = (3/7, 1/7, 1/7), ×24, 32 cm⁻¹, 2.6 km/s, 0.88 ps, 8.8%; branch 3 at q = (2/7, 0, 0), ×6, 42 cm⁻¹, 4.1 km/s, 0.97 ps, 7.9%; branch 3 at q = (2/7, 2/7, 0), ×12, 49 cm⁻¹, 3.3 km/s, 0.50 ps, 4.2%; branch 2 at q = (2/7, 2/7, 0), ×12, 37 cm⁻¹, 2.4 km/s, 0.84 ps, 3.9%; branch 2 at q = (4/7, 0, 2/7), ×12, 45 cm⁻¹, 2.3 km/s, 0.61 ps, 2.1%. The modes nearest Γ also stand for the longer waves that the mesh misses, so their shares, and those of the lowest frequencies, depend on the mesh. The four-phonon rates are sampled at random, so the lifetime and share of a mode that is scattered mostly that way can be far off.", "It would be 68% higher without four-phonon scattering, the same with one isotope of each element, and the same by relaxation times. Tunnelling between modes gives 93% of it, or 1.1 W/(m K), which is left out of the shares of the heat above. In grains of 100 nm, whose walls scatter every phonon, it is 1.23 W/(m K), or 100% as much. That includes 1.1 W/(m K) of tunnelling, which was calculated again with the walls' scattering added to the modes' widths. Of the heat in those grains, tunnelling aside, half is carried below 37 cm⁻¹ and nine tenths below 212, and the lowest three branches carry 80%. Tunnelling isn't calculated again for the mean values without four-phonon scattering and with one isotope of each element, but is held at 1.1 W/(m K).", "By the fitted force constants, the lowest optical mode at Γ is 72 cm⁻¹, with 99% of its kinetic energy on K; and the lowest mode of the waves that double the cell, at X, is 44 cm⁻¹, moving the atoms mostly across the wavevector, with 57% of its kinetic energy on Pb, 22% on O, 11% on Ni and 11% on N. A mode can be low because its atoms are heavy, so these shares needn't show which atom is held most loosely.", "At 600 K its phonons are strongly damped. Heat then also shifts their frequencies, which is left out, and can change the value by a third or more. The widths and the four-phonon share may be too high, and the conductivity too low, since the crystal has stiff bonds, with phonons up to 1391 cm⁻¹, and where such bonds swing, as in a molecular ion, this method can overstate four-phonon scattering.", "A separate calculation of its harmonic spectrum, by frozen waves, found no imaginary mode at its own wavevectors.", "The remaining notes are on the crystal's structure and ground state.", "The magnetic order is undecided, since the lowest states are too close to rank with confidence. The spins lie 7.5 Å or more apart and hardly couple, so they would be paramagnetic at all but the lowest temperatures.", "The gap depends on the order: in r²SCAN+U and on the same k-points, another state, with opposed spins and no net moment, has a gap that is 0.23 eV wider."]}, "run_times": {"this_property": ["Drawing of randomly displaced supercells: 2 s on 4 vCPUs (AMD EPYC).", "r²SCAN+U single point, 52 runs (spin-polarised): from 18 s (66 atoms, 9 k-points) to 78 s (110 atoms, 12 k-points) on 16 vCPUs (AMD EPYC), summing to 32 min.", "PBEsol+U single point (22 atoms, 3×3×3 k-mesh, spin-polarised): 8 s on 4 vCPUs (AMD EPYC).", "PBEsol+U relaxation (22 atoms, 3×3×3 k-mesh, spin-polarised, 6 steps): 18 s on 4 vCPUs (AMD EPYC).", "PBEsol+U relaxation (22 atoms, 5×5×5 k-mesh, spin-polarised, 2 steps): 8 s on 16 vCPUs (AMD EPYC).", "PBEsol+U single point with band energies (22 atoms, 5×5×5 k-mesh, bands at 21 k-points, spin-polarised): 9 s on 16 vCPUs (AMD EPYC).", "PBEsol+U single point with band energies (22 atoms, 5×5×5 k-mesh, bands at 4 k-points, spin-polarised): 15 s on 4 vCPUs (AMD EPYC).", "PBEsol+U DFPT permittivity and Born charges with their ground state (22 atoms, 4×4×4 k-mesh, further k-points of its own for the field's response, spin-polarised): 38 s on 16 vCPUs (AMD EPYC).", "phono3py and FourPhonon, phonon Boltzmann transport with three-phonon scattering and randomly sampled four-phonon processes, after a fit of force constants to given forces (22 atoms, 343 three-phonon q-points): 3.5 min on 16 vCPUs (AMD EPYC).", "Together these used 9.8 vCPU-hours."]}}